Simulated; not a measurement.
{"material": "amorphous Ge₄₄Te₅₀Se₆", "nominal_atomic_percent": {"Ge": 44.0, "Se": 6.0, "Te": 50.0}, "how_its_cells_were_made": "A learned potential (a NEP) cooled 6 melts of about 100 atoms (starting temperature 1200 K) at 0.7 to 6.3 K/ps, under 0.3 GPa, and another, PET-MAD, annealed them. VASP, in r²SCAN+rVV10 without spin, then relaxed each glass's atoms and volume at 0 K. The melts were cooled under a load, which was chosen to bring six trial glasses near their measured densities. So fast a quench leaves more disorder than a real glass has, and the composition may really crystallise or unmix.", "cell": "Number 6 of 6. One cell's values scatter about the glass's.", "atoms_in_the_cell": {"Ge": 44, "Se": 6, "Te": 50}, "structure": {"method": "A learned potential's quench, last relaxed in r²SCAN+rVV10 by our DFT code.", "cubic_cell_side_angstrom": 14.462, "positions_angstrom": {"Ge": [[1.61, 10.13, 0.85], [6.53, 5.03, 12.3], [10.86, 4.18, 11.49], [6.18, 14.32, 8.88], [12.3, 5.3, 0.1], [14.42, 14.28, 9.87], [13.83, 10.52, 2.25], [1.44, 9.26, 12.94], [6.13, 2.85, 2.37], [11.42, 1.67, 7.01], [9.16, 9.59, 7.9], [11.75, 0.21, 3.37], [2.18, 7.24, 3.72], [10.84, 3.9, 8.88], [13.7, 7.01, 7.12], [14.41, 12.96, 7.65], [5.46, 5.89, 5.12], [11.99, 13.03, 10.94], [3.75, 0.71, 8.11], [0.44, 5.74, 12.41], [3.39, 14.42, 2.29], [6.73, 11.42, 0.29], [3.05, 6.95, 8.03], [6.71, 8.52, 13.02], [1.62, 13.63, 12.8], [14.12, 14.34, 2.37], [9.55, 1.83, 4.23], [10.05, 12.23, 7.79], [9.93, 6.11, 7.93], [6.43, 9.49, 5.45], [2.77, 2.79, 4.38], [12.69, 7.11, 4.02], [8.63, 11.47, 11.57], [14.03, 6.89, 1.14], [0.11, 3.27, 7.51], [9.25, 3.11, 0.63], [10.44, 12.81, 14.33], [9.37, 7.8, 4.21], [7.05, 2.47, 6.74], [3.23, 7.81, 11.83], [4.4, 2.17, 11.09], [5.16, 13.46, 5.84], [5.49, 4.12, 9.8], [3.43, 11.65, 9.44]], "Se": [[12.63, 1.32, 9.27], [14.02, 5.36, 3.15], [12.85, 3.21, 5.73], [4.84, 1.37, 4.08], [8.14, 13.14, 13.53], [8.38, 1.31, 2.03]], "Te": [[4.49, 3.15, 7.14], [7.46, 4.98, 0.5], [14.23, 9.14, 4.64], [3.95, 4.92, 3.01], [7.99, 0.14, 5.84], [13.31, 5.14, 9.11], [6.81, 7.62, 3.42], [3.8, 8.35, 5.72], [1.74, 10.89, 7.3], [13.32, 3.6, 12.59], [2.37, 5.54, 10.66], [0.88, 8.55, 8.74], [5.14, 1.05, 0.39], [3.59, 8.78, 1.85], [9.4, 13.65, 10.06], [2.28, 14.06, 6.21], [0.92, 11.37, 11.44], [5.33, 14.22, 11.41], [9.48, 10.2, 5.27], [6.71, 12.87, 2.49], [13.65, 8.03, 12.35], [7.83, 2.88, 9.23], [10.73, 5.74, 5.28], [3.73, 2.98, 13.46], [12.27, 13.74, 5.86], [3.07, 12.3, 0.18], [11.75, 0.5, 13.55], [11.43, 3.64, 1.94], [7.72, 7.17, 11.09], [1.38, 1.84, 1.94], [1.57, 5.36, 6.34], [12.37, 11.29, 8.81], [8.34, 9.35, 0.4], [10.76, 12.33, 2.4], [0.88, 12.37, 3.55], [4.85, 6.72, 13.7], [5.15, 10.65, 12.61], [9.34, 2.16, 12.62], [4.9, 11.39, 4.0], [1.63, 5.54, 0.21], [13.89, 13.17, 14.44], [11.18, 10.94, 12.6], [7.81, 4.07, 4.82], [5.85, 11.76, 7.97], [11.01, 7.97, 2.14], [7.63, 7.31, 7.5], [2.03, 1.83, 9.83], [11.33, 8.18, 8.68], [4.58, 9.13, 9.94], [10.46, 6.29, 12.99]]}}, "density": {"method": "The volume that VASP's r²SCAN+rVV10 gave after the learned potential's quench.", "known_error": "It was about 4% under the measured density in 32 chalcogenide glasses and films.", "g_per_cm3": 5.52}, "thermal_conductivity": {"method": "Calculated by the harmonic theory of Allen and Feldman, in r²SCAN+rVV10 without spin, by our plane-wave PAW DFT code. That relaxed the cell's atoms again at its volume, to 0.003 eV/Å, and found its force constants by perturbation theory, at 300 eV and Γ. They were interpolated to 4×4×4 wavevectors. The long-ranged forces of the Born charges are left out in this cell, where the filled and empty levels at that k-point, which may be a defect's, lie within 0.5 eV, and the levels there are smeared by 0.05 eV. A mode's diffusivity sums its couplings to the others by the heat flux, and we gave that sum's delta function a Gaussian's standard deviation of 0.32 meV, which is four spacings of the lower half of the modes. The modes have Bose–Einstein statistics, and the structure is frozen at every temperature. Anharmonicity, the long free paths of sound waves, any electrons' heat and a film's interfaces are left out.", "known_error": "It usually reads low, and it failed its check on changes. For about 35 chalcogenide glasses and films at room temperature, it gave a median of about 0.75 of the measured value, and 0.6 to 1.15 for eight in ten. Most bulk selenides read about 0.7, as did Ge₂Sb₂Te₅, the best-measured film, while one laboratory's films and two Te-rich glasses mostly read high. It followed the changes among bulk Ge–Ga–Se glasses, but among like tellurides it did worse than assuming none. Other temperatures are unchecked, and many such glasses soften or crystallise below 600 K.", "at_300_k_w_per_m_k": 0.167, "along_x_y_and_z_at_300_k_w_per_m_k": [0.184, 0.151, 0.166], "by_temperature_w_per_m_k": {"100 K": 0.156, "150 K": 0.163, "200 K": 0.165, "250 K": 0.167, "300 K": 0.167, "400 K": 0.168, "500 K": 0.168, "600 K": 0.169}}, "notes_on_the_results": {"remarks": ["4 of the 6 melts showed Bragg peaks at first, and ended amorphous only when cooled again, faster."]}, "run_times": ["r²SCAN+rVV10 relaxation, perturbation theory and Allen–Feldman sums in our DFT code (100 atoms): 972 s on 16 vCPUs (AMD EPYC)."]}